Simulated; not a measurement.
{"formula": "Ba3Zn5", "space_group": "P6_3/mmc", "property": "electric field gradients and quadrupole couplings", "method": {"name": "r²SCAN", "program": "dft", "known_error": "In our tests on 74 crystals, 83 quadrupole couplings of various elements lay typically 10% from the measured ones, and within 25% four times in five, though small ones can be far off."}, "notes": ["The gradients are for atoms at rest. Vzz is the tensor's principal value of largest size. A coupling is the size of eQVzz/h, for the isotope's tabulated quadrupole moment Q (Stone, IAEA, INDC(NDS)-0833, 2021). A site's number counts its element's sites in the structure's order."], "caution": "Some of these results are doubtful; see the notes after them.", "structure": {"cell": {"a": 6.108, "c": 13.685}, "sites": [["Ba", "2a", 0, 0, 0], ["Ba", "4f", "1/3", "2/3", 0.1187], ["Zn", "4f", "1/3", "2/3", 0.6369], ["Zn", "6h", 0.8604, 0.7208, 0.25]], "relaxed_in": "r²SCAN", "starting_structure": "a calculated one, made by putting other elements into a structure from the Materials Project or the Crystallography Open Database and relaxing it with the learned potential PET-OMat"}, "values": {"sites": {"Ba1": {"Vzz_1e21_V_per_m2": -16.2, "asymmetry": 0.0, "isotope": "137Ba", "quadrupole_coupling_size_MHz": 92.3, "highest_NQR_line_MHz": 46.2}, "Ba2": {"Vzz_1e21_V_per_m2": 4.27, "asymmetry": 0.0, "isotope": "137Ba", "quadrupole_coupling_size_MHz": 24.3, "highest_NQR_line_MHz": 12.2}, "Zn1": {"Vzz_1e21_V_per_m2": -0.63, "asymmetry": 0.0, "Vzz_axis": "along c", "isotope": "67Zn", "quadrupole_coupling_size_MHz": 1.85, "highest_NQR_line_MHz": 0.555}, "Zn2": {"Vzz_1e21_V_per_m2": -2.31, "asymmetry": 0.22, "Vzz_axis": "at right angles to c", "isotope": "67Zn", "quadrupole_coupling_size_MHz": 6.81, "highest_NQR_line_MHz": 2.02}}}, "ground_state": {"method": "r²SCAN", "program": "dft", "energy_above_hull_meV_per_atom": 10, "magnetic_order": "none"}, "notes_on_the_results": {"notes": ["At Zn1, a coarser mesh of k-points changes the gradient by 19%.", "At Ba1 and Ba2, a coarser mesh of k-points may change the gradient by up to a quarter, or by 0.04 × 10²¹ V/m² where it is small."]}, "run_times": {"this_property": ["r²SCAN single point with electric field gradients (16 atoms, 605 k-points): 19 s on 16 vCPUs (AMD EPYC).", "r²SCAN single point with electric field gradients (16 atoms, 256 k-points): 27 s on 4 vCPUs (AMD EPYC).", "Together these used 6.9 vCPU-minutes."]}}